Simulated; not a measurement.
{"formula": "AgBiNpS4", "space_group": "Imma", "property": "electric field gradients and quadrupole couplings", "method": {"name": "r²SCAN+rVV10", "program": "dft", "known_error": "In our tests on 74 crystals, none a known magnet or with a U, 83 quadrupole couplings lay typically 10% from the measured ones, but small ones can be far off, and in four salts with nearly degenerate d orbitals Fe's Mössbauer splittings were mostly 1.6 to 3 times too large."}, "notes": ["The gradients are for atoms at rest. Vzz is the tensor's principal value of largest size. A coupling is the size of eQVzz/h, for the isotope's tabulated quadrupole moment Q (Stone, IAEA, INDC(NDS)-0833, 2021, and for Bi arXiv:2503.19488). A site's number counts its element's sites in the structure's order. The gradients are calculated with harder PAW data than usual, which can change the gradients at elements other than Bi by about a tenth.", "Spin–orbit coupling is left out, which can move the gradients at and beside Bi and Np. In our tests it moved some heavy elements' by next to nothing, and Bi's in Bi₂Se₃ by over half.", "The gradients are those of the magnetic state, whose order, uneven filling of the orbitals or slight distortion can give a site a gradient or an asymmetry that the structure's symmetry forbids. Where it makes a site's atoms differ, the largest is given. An NQR line leaves out the hyperfine field of that order, which would split it.", "The remaining notes are on the crystal's structure and ground state.", "A partly filled 5f shell has several states in r²SCAN, and a calculation can end in one that is up to 0.1 eV per atom above the lowest, with another gap and another ranking of the magnetic orders.", "The ground state's moments on neptunium are the spins alone, without the orbital moments that spin–orbit coupling brings. The real moments on neptunium, and their order, may be quite different, or they may vanish.", "r²SCAN puts the filled 5f levels of neptunium too high and the empty ones too low, so the real gap may be much wider than r²SCAN's.", "r²SCAN+rVV10 can choose the wrong magnetic order, or give one to a crystal that really has none."], "caution": "Some of these results are doubtful; see the notes after them.", "values": {"sites": {"Ag": {"Vzz_1e21_V_per_m2": -0.39, "asymmetry": 0.6}, "Bi": {"Vzz_1e21_V_per_m2": -7.18, "asymmetry": 0.86, "isotope": "209Bi", "quadrupole_coupling_size_MHz": 73.2, "highest_NQR_line_MHz": 11.4}, "Np": {"Vzz_1e21_V_per_m2": null}, "S1": {"Vzz_1e21_V_per_m2": -4.52, "asymmetry": 0.79, "isotope": "33S", "quadrupole_coupling_size_MHz": 7.59, "highest_NQR_line_MHz": 4.17}, "S2": {"Vzz_1e21_V_per_m2": 5.02, "asymmetry": 0.6, "isotope": "33S", "quadrupole_coupling_size_MHz": 8.42, "highest_NQR_line_MHz": 4.46}}}, "structure": {"cell": {"a": 7.892, "b": 8.054, "c": 11.335}, "sites": [["Ag", "4e", 0, 0.25, 0.626], ["Bi", "4c", 0.25, 0.25, 0.25], ["Np", "4a", 0, 0, 0], ["S", "8h", 0, 0.0024, 0.2358], ["S", "8i", 0.2318, 0.25, 0.0025]], "relaxed_in": "r²SCAN+rVV10", "starting_structure": "a calculated one from the Alexandria database"}, "ground_state": {"method": "r²SCAN+rVV10", "program": "dft", "energy_above_hull_meV_per_atom": 20, "magnetic_order": "antiferromagnetic"}, "notes_on_the_results": {"notes": ["In 10²¹ V/m², Vzz comes out as +8.01 (asymmetry 0.95) at Np. That isn't given as a value, since the f shell may be partly filled, and this calculation can't be relied on for which of its orbitals are filled.", "By Löwdin's projections, Bi's p orbital along the axis of Vzz holds 0.73 electrons, and the two across it 0.70 each on average. These counts move charge from anions to cations, so they compare only between sites with like neighbours, and to about 0.03 electron. In our tests an imbalance of under 0.2 electron followed the gradient poorly.", "Where the asymmetry is near 1, Vzz's sign and axis say little.", "The remaining notes are on the crystal's structure and ground state.", "The ground state's band edges weren't searched for again with spin–orbit coupling, so its gap with that may be too wide."]}, "run_times": {"this_property": ["r²SCAN+rVV10 single point with electric field gradients (28 atoms, 64 k-points, spin-polarised, 800 eV cutoff): 38 min on 32 vCPUs (Intel Xeon).", "r²SCAN+rVV10 single point (28 atoms, 64 k-points, spin-polarised): 16 min on 16 vCPUs (Intel Xeon).", "Together these used 24 vCPU-hours."]}}